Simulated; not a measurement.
{"formula": "SnTe2", "space_group": "P6_3mc", "property": "orbital make-up of the electronic states", "method": {"name": "r²SCAN+rVV10, with Löwdin's projections of the states", "program": "our DFT code", "known_error": "In our tests on 61 crystals, our DFT code and VASP agreed within 0.05 eV on a centre and 1 point on a share nine times in ten, but another choice of orbitals often changes a share by 10 to 60% of itself, and typically moves a centre by 0.1 eV, or by 0.3 for an early metal's d and 0.7 for a metal's p."}, "notes": ["Our DFT code projects the states on free atoms' orbitals, made orthogonal by Löwdin's method, and our own script averages over energy, so counts and shares are approximate.", "A shell's centre is the mean energy of the middle 80% of its filled states, over all its element's atoms, and its marks are the means around their 10% and 90% points. Its count includes its share of the bonds, so a formally empty shell has one too.", "Energies are from the Fermi level, and states are counted down to −17 eV. A shell may have gaps between its marks, so its centre is a mean and needn't be a level. Weight in a distant band can pull a mark far out, and the centre too.", "Densities of states are of both spins, and are converged to about 5%, except beside narrow peaks and in dips. Those at the Fermi level are averaged over about 0.1 eV, so beside a steep edge they take in its tail.", "The rest of the states lies in shells that aren't named, such as most elements' outer s, or in no orbital, as between the atoms.", "These states are calculated without spin–orbit coupling, which would split Sn 5p and Te 5p."], "structure": {"cell": {"a": 4.155, "c": 12.711}, "sites": [["Sn", "2b", "1/3", "2/3", 0], ["Te", "2a", 0, 0, 0.1384], ["Te", "2b", "1/3", "2/3", 0.3633]], "relaxed_in": "r²SCAN+rVV10", "starting_structure": "a calculated one from the Open Quantum Materials Database"}, "values": {"filled_shells": {"Sn 5s": {"electrons_per_atom": 1.5, "centre_eV": -7.55, "lower_mark_eV": -11.9, "upper_mark_eV": -4.2}, "Sn 5p": {"electrons_per_atom": 2.3, "centre_eV": null, "lower_mark_eV": null, "upper_mark_eV": -1.5}, "Te 5s": {"electrons_per_atom": 1.8, "centre_eV": -10.85, "lower_mark_eV": -12.2, "upper_mark_eV": -6.3}, "Te 5p": {"electrons_per_atom": 4.2, "centre_eV": -2.32, "lower_mark_eV": -5.5, "upper_mark_eV": -0.5}}, "states_at_the_fermi_level_per_eV_per_atom": 0.29, "mean_states_per_eV_per_atom_in_ranges_from_the_fermi_level": {"−1.5 to 0 eV": 0.74, "−0.3 to 0 eV": 0.45, "0 to 0.3 eV": 0.21, "0 to 1.5 eV": 0.42}, "shares_at_the_fermi_level_percent": {"Te 5p": 84, "Sn 5s": 8, "Sn 5p": 4, "Te 5s": 2, "the rest": 3}, "states_at_the_fermi_level_per_eV_per_atom_of_its_element": {"Sn 5s": 0.066, "Sn 5p": 0.032, "Te 5s": 0.009, "Te 5p": 0.37}}, "ground_state": {"method": "r²SCAN+rVV10", "program": "our DFT code", "energy_above_hull_meV_per_atom": 43, "magnetic_order": "none"}, "notes_on_the_results": {"notes": ["Part of Sn 5p lies far down, among the s bands, which pull its lower mark down to −11.3 eV, and can pull its centre too, which comes out at −4.37 eV, so neither is given as a value.", "Within 1.5 eV of the Fermi level the density of states, per eV and atom and averaged over about 0.1 eV, is highest (0.97) at −0.65 eV. Within 1.5 eV of the Fermi level it is lowest (0.20) at +0.20 eV."]}, "run_times": {"this_property": ["Our DFT code, r²SCAN+rVV10 single point with density of states (6 atoms, 300 k-points, 1,944-point k-mesh for the density of states): 32 s on 16 vCPUs (Intel Xeon)."]}}